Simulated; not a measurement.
{"formula": "Dy5Mg24", "space_group": "I-43m", "property": "relaxed structure and formation energy", "method": {"name": "r²SCAN", "program": "our DFT code", "known_error": "On compounds of trivalent lanthanides with 4f in the core in our tests, it missed measured volumes by 1.5% and five formation enthalpies by 0.1 eV per atom on average. Its competing phases and elements may have used any of our builds. Put on one zero, their energies agreed within 0.13 meV per atom in nine of ten, but about one magnetic run in fifty ended in another state."}, "notes": ["A learned potential took the relaxation's first steps, and DFT finished it. No distortion of lower symmetry was looked for, except any that an order of spins or orbitals brings, so the crystal may be unstable against one.", "The hull is built from a list of measured and predicted phases of these elements, in the same method. Most of those were relaxed by a learned potential and then loosely by DFT, which in a few left the potential's cell as it was.", "The states at the Fermi level are averaged over about 0.1 eV.", "A label such as Dy1 counts that element's sites, in the structure's order.", "The formation energy is relative to hcp Dy (taken without spin, though weak 5d moments would lower that metal by about 20 meV per atom in r²SCAN with 4f frozen) and hcp Mg.", "Our list of phases has no other structure of this formula, so none was compared.", "Dy is calculated as trivalent, with its 4f electrons held in the core, so their moment and levels are left out. Its PAW file is pslibrary's, regenerated with an added f projector that was set by agreement with VASP.", "Holding 4f in the core leaves false steps in formation energy from one lanthanide to the next. The energy above the hull mostly cancels these steps. A frozen 4f shell overstates the lanthanides' contraction."], "structure": {"cell": {"a": 11.227}, "sites": [["Dy", "2a", 0, 0, 0], ["Dy", "8c", 0.187, 0.187, 0.187], ["Mg", "24g", 0.0901, 0.0901, 0.7188], ["Mg", "24g", 0.1435, 0.1435, 0.4677]], "relaxed_in": "r²SCAN", "before_relaxation": {"source": "a calculated one from the Materials Project", "space_group": "I-43m", "cell": {"a": 11.212}, "sites": [["Dy", "2a", 0, 0, 0], ["Dy", "8c", 0.1858, 0.1858, 0.1858], ["Mg", "24g", 0.0906, 0.0906, 0.7179], ["Mg", "24g", 0.143, 0.143, 0.4651]]}}, "values": {"formation_energy_eV_per_atom": -0.057, "energy_above_hull_meV_per_atom": 8, "band_gap_eV": 0.0, "states_at_fermi_level_per_eV_per_atom": 0.61, "unenhanced_sommerfeld_coefficient_mJ_per_K2_per_mol_of_atoms": 1.44, "density_g_per_cm3": 3.28, "volume_Å3_per_atom": 24.4, "magnetic_order_without_4f_moments": "none", "dimensions_of_bonding": 3, "is_polar": false, "nearest_neighbours_Å": {"Mg–Mg": 2.86, "Dy–Mg": 3.23}, "neighbours": {"Dy1": "12 Mg at 3.47 Å and 4 Dy at 3.64 Å", "Dy2": "15 Mg at 3.23 to 3.65 Å and 1 Dy at 3.64 Å", "Mg1": "8 Mg at 2.86 to 3.41 Å and 4 Dy (2 at 3.46, 1 at 3.47 and 1 at 3.56 Å) [distorted icosahedron]", "Mg2": "11 Mg at 2.94 to 3.41 Å and 2 Dy at 3.23 and 3.65 Å"}, "lowest_mixture_of_other_formulas": [{"formula": "DyMg3", "space_group": "Fm-3m", "share_of_atoms": 0.69, "formation_energy_eV_per_atom": -0.094, "structure_is_from": "the Materials Project"}, {"formula": "Mg", "share_of_atoms": 0.31}], "energy_above_that_mixture_meV_per_atom": 8}, "notes_on_the_results": {"notes": ["The relaxed crystal is itself among the listed phases, one from the Materials Project, and the Materials Project or the COD lists a sample in its space group.", "No moments survive from a start with parallel spins. The first, coarse run had moments, which died in the relaxation."]}, "run_times": {"relaxation_and_ground_state": ["The learned potential PET-OMat, first guess at the structure, which DFT may not use (29 atoms): 7 s on 4 vCPUs (AMD EPYC).", "Our DFT code, r²SCAN single point, 2 runs (29 atoms): 23 s (4×4×4 k-mesh, light settings) and 62 s (3×3×3 k-mesh, spin-polarised) on 4 vCPUs (AMD EPYC).", "Our DFT code, r²SCAN single point, 2 runs (29 atoms): 14 s (5×5×5 k-mesh) and 30 s (4×4×4 k-mesh, spin-polarised, light settings) on 16 vCPUs (AMD EPYC).", "Our DFT code, r²SCAN relaxation, 2 runs (29 atoms, 4×4×4 k-mesh, spin-polarised): 46 s (5 steps) and 66 s (4 steps) on 16 vCPUs (AMD EPYC).", "Our DFT code, r²SCAN single point with band energies (29 atoms, 4×4×4 k-mesh, bands at 32 k-points): 25 s on 16 vCPUs (AMD EPYC).", "Together these used 54 vCPU-minutes."]}}